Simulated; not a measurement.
{"material": "amorphous SiO₂/largely crystalline HfO₂ with an oxide layer of 50% Gd and 50% Sm, at 3.6×10¹⁴ cations/cm²", "family": "thinner and thicker dipole layers between amorphous silica and largely crystalline hafnia", "design": {"dopant": "Sm", "codopant": "Gd", "share": 50, "cations": 4}, "added_cations_1e14_per_cm2": {"Gd": 1.81, "Sm": 1.81}, "method": "Learned potentials made this structure. NEP89 quenched the two films, and PET-MAD relaxed them, and then, with every mass set to 25 u, melted the middle of the stack at 5000 K, held it at 3200 K for 4.5 ps, cooled it to 1400 K in 9 ps and then to 100 K, and relaxed it. r²SCAN in VASP at 420 eV (PAW, Γ point, dipole correction) then relaxed it for up to 12 steps, towards 0.12 eV/Å. Atoms tagged 0 stayed where the potentials put them, and those tagged 2 moved as one body. A threshold shift is the vacuum step of a blank, which is the same stack with a layer of HfO₂, less this stack's. The learned potential is poor for open 4f shells, so it melted Y in place of Gd, and only the DFT relaxation tells the two apart. There Gd is trivalent, with its 4f electrons held in the core, so their levels are left out of the gap. The learned potential is poor for open 4f shells, so it melted Y in place of Sm, and only the DFT relaxation tells the two apart. There Sm is trivalent, with its 4f electrons held in the core, so their levels are left out of the gap. Our DFT code has no PAW file of Eu, Gd or Yb with 4f in the core, so VASP calculated these cells. The undoped ones are our DFT code's. The blank's layer has as many cations as this one. What HSE06 adds to the blank is taken from a blank with eight. No cell was tested for whether bonds still join the silica to the hafnia.", "check_against_measurements": "At this dose the method failed its check. With La, Al and Y, mean shifts from the blank were 0.165 V off, where predicting no shift gives 0.166, though the three came out in the measured order. From the stack with no layer, which wasn't the check's zero, they were 0.05 V off. The measured values were interpolated or scaled from other doses, and the other elements and quantities are unchecked at this one. Measured with Gd alone, in other stacks: about −0.35 V from a cap of unknown dose, though +0.11 V without the gate's silicon overlayer (Caraveo-Frescas et al., Applied Physics Letters, 2012). No measured shift was compared for Sm.", "limits": "There is no silicon channel, gate metal or fixed charge, and the layer was put at the interface by hand. The potentials have no explicit long-range electrostatics. PET-MAD's energies favour large dipoles more than r²SCAN's do, so it probably exaggerates differences between layers. The slab's free faces can set its gap. The melt's height is fixed by an assumed volume for each oxide, which the added thickness mostly repeats.", "note": "This is one small glass. Its step scatters from glass to glass by 0.6 to 1.2 V, depending on the layer, so only the mean of many is a prediction. A state's shares are of its weight inside VASP's PAW spheres, and another division would give other shares.", "caution": "Some of these results are doubtful; see the notes after them.", "zero_of_the_shifts": "The blank only adds HfO₂ to HfO₂, which should shift nothing, yet its vacuum step lies 0.21 ± 0.05 V from that of the stack with no layer, for an unknown cause. So the zero of these shifts is unsure by about that much, and those from the blank were mostly more negative than the measured ones.", "threshold_shift_of_all_cells_V": {"mean": -0.301, "standard_error": 0.076, "cells": 128, "mean_from_the_stack_with_no_layer": -0.088}, "r2SCAN": {"vacuum_step_hafnia_less_silica_eV": -1.417, "slab_gap_eV": 4.101, "highest_filled_state_shares": {"O": 0.95, "Si": 0.0, "Hf": 0.05, "Gd": 0.0, "Sm": 0.0}, "lowest_empty_state_shares": {"O": 0.14, "Si": 0.02, "Hf": 0.43, "Gd": 0.11, "Sm": 0.3}, "threshold_shift_V": -0.899, "largest_force_left_eV_per_angstrom": 0.27, "dopants": {"Gd": {"effective_coordination_number": 4.19, "oxygen_bond_angstrom": 2.212, "share_of_its_oxygens_on_Si": 0.56, "share_of_its_oxygens_on_Hf": 0.56}, "Sm": {"effective_coordination_number": 5.52, "oxygen_bond_angstrom": 2.366, "share_of_its_oxygens_on_Si": 0.38, "share_of_its_oxygens_on_Hf": 0.85}}, "Si_O_Si_bridges": 40, "oxygens_on_one_Si": 17, "O_O_bonds": 0}, "structure_from_the_learned_potentials": {"cell_angstrom": [10.5, 10.5, 28.0], "elements": "O O Si O Si O O O O O Si Si O O O O O O O Si O O Si O O O O O Si O O O O Si O Si O Si O O Si O O O Si O O O Si O Si Si Si Si Si O O O O O O O O O Si Si Si Si O Si O Si Hf O O O Hf Hf O O O O O O Hf Hf O O O O O O O O O O O O O O O Hf Hf O O Hf Hf O O Hf Hf O O O Hf O O Hf Hf Hf O Hf O O O O O Hf O O Hf Hf O Hf O O O O Hf Hf O O Hf Hf O Gd Sm Sm O Gd O O O O", "tags": "0001001101111000001110110011010100000101011001001011111111001111100000001122122121212221211112212222221121111222212211221121211222112111121211121111111111", "positions_angstrom": [[3.497, 2.172, 6.413], [4.709, 10.22, 8.74], [0.591, 2.062, 8.775], [7.443, 2.577, 9.431], [2.102, 1.363, 6.423], [1.678, 7.81, 5.315], [0.675, 2.173, 10.361], [4.837, 5.843, 12.618], [9.574, 1.588, 8.431], [8.619, 0.591, 10.747], [6.938, 4.017, 9.888], [9.402, 5.242, 11.627], [5.59, 3.993, 10.815], [1.025, 2.388, 5.758], [9.637, 4.157, 6.506], [4.038, 8.484, 5.967], [7.383, 0.137, 8.382], [5.687, 0.768, 6.573], [4.537, 1.01, 13.115], [4.327, 4.727, 11.476], [10.214, 6.023, 10.438], [10.448, 8.305, 9.048], [4.598, 1.019, 9.734], [8.122, 4.59, 10.853], [1.365, 6.654, 7.696], [8.922, 6.267, 8.127], [8.182, 7.655, 10.347], [2.327, 7.823, 9.976], [2.509, 8.99, 6.073], [8.963, 9.046, 12.476], [2.26, 10.498, 5.548], [3.246, 1.117, 10.522], [4.19, 7.248, 8.344], [8.236, 1.189, 9.25], [9.948, 6.637, 5.78], [6.011, 10.142, 7.714], [7.526, 5.428, 6.086], [3.757, 7.086, 9.851], [5.747, 3.474, 6.488], [2.739, 7.622, 16.882], [4.978, 2.168, 7.028], [9.719, 0.456, 16.77], [3.286, 3.876, 12.373], [4.911, 2.234, 8.671], [9.001, 5.64, 6.635], [6.633, 7.908, 12.688], [5.216, 6.1, 6.448], [1.629, 1.094, 7.972], [8.112, 1.397, 16.838], [0.963, 3.523, 8.135], [5.082, 7.465, 12.356], [9.439, 7.066, 9.432], [5.966, 1.254, 12.43], [1.213, 7.641, 16.172], [8.128, 7.759, 11.973], [3.562, 5.548, 10.314], [4.908, 7.73, 10.782], [6.608, 2.632, 12.976], [6.573, 4.87, 8.541], [2.074, 9.091, 7.626], [7.175, 0.196, 12.984], [5.824, 0.986, 10.845], [9.868, 0.86, 13.182], [1.558, 8.828, 15.062], [8.717, 0.151, 12.288], [6.244, 4.941, 6.934], [4.938, 7.596, 6.976], [1.471, 7.997, 8.621], [6.199, 8.6, 7.248], [1.042, 6.544, 6.097], [1.518, 5.007, 5.813], [0.704, 3.779, 6.533], [9.832, 9.545, 18.428], [0.062, 8.052, 17.214], [6.35, 6.541, 20.869], [9.85, 4.018, 20.68], [0.06, 1.333, 15.03], [8.1, 5.425, 21.162], [8.096, 9.304, 22.615], [2.713, 0.756, 16.546], [6.35, 4.016, 20.678], [6.582, 2.318, 16.712], [2.85, 6.54, 20.871], [8.158, 8.128, 18.448], [4.6, 5.426, 21.162], [1.098, 0.178, 21.147], [8.103, 6.866, 22.682], [4.653, 0.003, 18.947], [9.849, 1.297, 20.861], [1.077, 10.462, 19.0], [4.445, 6.709, 15.177], [8.144, 0.088, 19.075], [8.426, 1.84, 15.232], [4.597, 9.305, 22.619], [4.6, 6.865, 22.685], [8.654, 2.509, 17.969], [6.347, 9.269, 20.666], [4.598, 4.052, 22.631], [9.85, 6.543, 20.86], [4.598, 1.61, 22.676], [9.85, 9.272, 20.664], [6.351, 8.015, 22.252], [8.024, 6.526, 17.23], [6.302, 5.372, 17.006], [2.85, 9.266, 20.665], [3.79, 1.358, 14.961], [4.542, 6.425, 17.253], [4.083, 2.64, 18.492], [1.348, 2.676, 18.351], [1.099, 5.426, 21.16], [9.85, 8.013, 22.247], [1.1, 4.052, 22.632], [1.099, 1.609, 22.678], [8.016, 7.546, 15.559], [2.85, 8.015, 22.252], [2.849, 1.292, 20.86], [4.496, 5.347, 18.999], [9.909, 4.011, 18.524], [9.85, 2.759, 22.26], [6.349, 2.758, 22.258], [1.036, 6.272, 15.223], [3.535, 8.547, 15.089], [8.098, 4.051, 22.634], [10.269, 4.44, 12.724], [2.848, 4.016, 20.676], [4.645, 3.202, 14.961], [4.021, 8.323, 13.17], [4.598, 0.176, 21.146], [1.095, 6.864, 22.682], [6.349, 1.293, 20.864], [2.812, 1.021, 18.45], [6.813, 3.193, 14.863], [8.099, 1.61, 22.68], [2.707, 4.146, 18.538], [1.033, 5.218, 19.03], [1.97, 1.445, 14.102], [8.8, 6.441, 12.606], [1.098, 9.304, 22.618], [9.956, 4.949, 14.772], [8.099, 0.179, 21.146], [5.681, 8.089, 17.332], [7.999, 4.687, 14.719], [6.442, 9.514, 18.527], [2.849, 2.758, 22.256], [4.797, 10.042, 15.29], [3.341, 4.946, 14.552], [6.236, 3.653, 18.465], [6.923, 9.204, 14.987], [0.297, 3.254, 15.251], [2.041, 2.059, 11.9], [8.172, 5.092, 19.005], [9.579, 5.222, 16.864], [3.198, 4.882, 16.718], [7.221, 10.436, 16.779]]}, "structure_after_r2SCAN": {"cell_angstrom": [10.5, 10.5, 28.0], "elements": "O O Si O Si O O O O O Si Si O O O O O O O Si O O Si O O O O O Si O O O O Si O Si O Si O O Si O O O Si O O O Si O Si Si Si Si Si O O O O O O O O O Si Si Si Si O Si O Si Hf O O O Hf Hf O O O O O O Hf Hf O O O O O O O O O O O O O O O Hf Hf O O Hf Hf O O Hf Hf O O O Hf O O Hf Hf Hf O Hf O O O O O Hf O O Hf Hf O Hf O O O O Hf Hf O O Hf Hf O Gd Sm Sm O Gd O O O O", "tags": "0001001101111000001110110011010100000101011001001011111111001111100000001122122121212221211112212222221121111222212211221121211222112111121211121111111111", "positions_angstrom": [[3.497, 2.172, 6.413], [4.709, 10.22, 8.74], [0.591, 2.062, 8.775], [7.445, 2.574, 9.462], [2.102, 1.363, 6.423], [1.678, 7.81, 5.315], [0.597, 2.204, 10.352], [4.774, 5.889, 12.583], [9.574, 1.588, 8.431], [8.622, 0.56, 10.733], [6.97, 4.032, 9.893], [9.53, 5.171, 11.563], [5.634, 4.042, 10.829], [1.025, 2.388, 5.758], [9.637, 4.157, 6.506], [4.038, 8.484, 5.967], [7.383, 0.137, 8.382], [5.687, 0.768, 6.573], [4.581, 0.985, 13.196], [4.332, 4.749, 11.432], [10.314, 5.964, 10.366], [10.448, 8.305, 9.048], [4.573, 1.019, 9.728], [8.174, 4.626, 10.832], [1.365, 6.654, 7.696], [8.922, 6.267, 8.127], [8.267, 7.579, 10.376], [2.324, 7.833, 9.981], [2.509, 8.99, 6.073], [9.052, 9.032, 12.472], [2.26, 10.498, 5.548], [3.218, 1.135, 10.508], [4.19, 7.248, 8.344], [8.236, 1.189, 9.25], [9.948, 6.637, 5.78], [6.011, 10.142, 7.714], [7.526, 5.428, 6.086], [3.76, 7.111, 9.847], [5.747, 3.474, 6.488], [2.672, 7.664, 16.808], [4.978, 2.168, 7.028], [9.666, 0.528, 16.682], [3.277, 3.889, 12.289], [4.911, 2.234, 8.671], [9.001, 5.64, 6.635], [6.785, 7.728, 12.625], [5.216, 6.1, 6.448], [1.629, 1.094, 7.972], [8.05, 1.405, 16.671], [0.963, 3.523, 8.135], [5.196, 7.469, 12.329], [9.49, 7.029, 9.42], [5.969, 1.19, 12.416], [1.152, 7.699, 16.072], [8.296, 7.695, 11.992], [3.589, 5.558, 10.253], [4.894, 7.777, 10.785], [6.624, 2.589, 12.878], [6.573, 4.87, 8.541], [2.074, 9.091, 7.626], [7.194, 0.138, 12.944], [5.788, 0.939, 10.84], [9.904, 0.875, 13.149], [1.545, 8.863, 14.943], [8.755, 0.134, 12.277], [6.244, 4.941, 6.934], [4.938, 7.596, 6.976], [1.471, 7.997, 8.621], [6.199, 8.6, 7.248], [1.042, 6.544, 6.097], [1.518, 5.007, 5.813], [0.704, 3.779, 6.533], [9.734, 9.602, 18.313], [0.018, 8.152, 17.114], [6.249, 6.578, 20.734], [9.749, 4.054, 20.544], [0.057, 1.448, 14.992], [7.999, 5.462, 21.026], [7.994, 9.341, 22.48], [2.514, 0.846, 16.474], [6.249, 4.053, 20.543], [6.467, 2.225, 16.491], [2.748, 6.577, 20.736], [8.06, 8.177, 18.32], [4.498, 5.463, 21.026], [0.997, 0.215, 21.012], [8.002, 6.902, 22.546], [4.559, 0.034, 18.813], [9.748, 1.334, 20.726], [0.962, 10.524, 18.892], [4.322, 6.714, 15.099], [8.032, 0.132, 18.952], [8.428, 1.929, 15.114], [4.496, 9.342, 22.484], [4.498, 6.902, 22.55], [8.503, 2.564, 17.819], [6.246, 9.305, 20.531], [4.497, 4.088, 22.496], [9.749, 6.58, 20.724], [4.496, 1.646, 22.541], [9.749, 9.308, 20.529], [6.249, 8.052, 22.117], [7.952, 6.513, 17.179], [6.227, 5.394, 16.886], [2.748, 9.303, 20.53], [3.763, 1.437, 14.986], [4.472, 6.416, 17.141], [3.924, 2.652, 18.342], [1.175, 2.754, 18.249], [0.997, 5.462, 21.025], [9.749, 8.05, 22.112], [0.999, 4.089, 22.497], [0.998, 1.646, 22.543], [8.039, 7.439, 15.455], [2.748, 8.051, 22.117], [2.747, 1.329, 20.725], [4.374, 5.385, 18.888], [9.851, 4.01, 18.4], [9.748, 2.796, 22.124], [6.248, 2.795, 22.123], [0.941, 6.335, 15.146], [3.496, 8.603, 15.076], [7.997, 4.088, 22.499], [10.377, 4.34, 12.65], [2.746, 4.053, 20.541], [4.597, 3.29, 14.869], [4.431, 8.495, 13.286], [4.496, 0.213, 21.011], [0.993, 6.901, 22.547], [6.248, 1.33, 20.728], [2.715, 1.026, 18.363], [6.756, 3.213, 14.726], [7.998, 1.646, 22.545], [2.592, 4.178, 18.43], [0.926, 5.267, 18.905], [1.972, 1.563, 14.099], [9.053, 6.402, 12.614], [0.997, 9.341, 22.483], [9.854, 5.055, 14.662], [7.998, 0.216, 21.011], [5.615, 8.111, 17.156], [7.928, 4.701, 14.558], [6.371, 9.541, 18.382], [2.748, 2.795, 22.121], [4.642, 10.13, 15.44], [3.161, 4.969, 14.454], [6.164, 3.591, 18.318], [6.769, 9.059, 14.882], [0.254, 3.374, 15.163], [1.978, 2.096, 11.89], [8.1, 5.142, 18.89], [9.487, 5.22, 16.748], [3.115, 4.91, 16.637], [7.218, 10.404, 16.642]]}, "notes_on_the_results": {"known_limit": "Where our DFT code holds a lanthanide's 4f shell in the core, it uses pslibrary's PAW files with an added f projector. That projector was set by agreement with VASP, so a repeat in VASP isn't wholly independent. "}, "run_times": ["melt and quench of 2 cells with the learned potential PET-MAD, 64 runs (154 atoms): 2,703 to 4,880 s each on 4 vCPUs (AMD EPYC).", "r²SCAN relaxation in VASP, 128 runs (154 atoms): 825 to 3,685 s each on 16 vCPUs (AMD EPYC, Intel Xeon).", "HSE06 single point in VASP, 4 runs (154 atoms): 1,452 to 1,565 s each on 16 vCPUs (AMD EPYC)."]}